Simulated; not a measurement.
{"formula": "Ba6PI3Br2", "space_group": "C2/m", "property": "orbital make-up of the electronic states", "method": {"name": "r²SCAN+rVV10, with Löwdin's projections of the states", "program": "our DFT code", "known_error": "In our tests on 61 crystals, our DFT code and VASP agreed within 0.05 eV on a centre and 1 point on a share nine times in ten, but another choice of orbitals often changes a share by 10 to 60% of itself, and typically moves a centre by 0.1 eV, or by 0.3 for an early metal's d and 0.7 for a metal's p."}, "notes": ["Our DFT code projects the states on free atoms' orbitals, made orthogonal by Löwdin's method, and our own script averages over energy, so counts and shares are approximate.", "A shell's centre is the mean energy of the middle 80% of its filled states, over all its element's atoms, and its marks are the means around their 10% and 90% points. Its count includes its share of the bonds, so a formally empty shell has one too.", "Energies are from the Fermi level, and states are counted down to −17 eV. A shell may have gaps between its marks, so its centre is a mean and needn't be a level. Weight in a distant band can pull a mark far out, and the centre too.", "Densities of states are of both spins, and are converged to about 5%, except beside narrow peaks and in dips. Those at the Fermi level are averaged over about 0.1 eV, so beside a steep edge they take in its tail.", "The rest of the states lies in shells that aren't named, such as most elements' outer s, or in no orbital, as between the atoms. Most metals' empty p shells aren't projected on, so their neighbours' counts and shares take in part of that weight.", "The empty d shell of Ba is projected on for the shares, and not for the counts.", "The d shell of Ba is wide enough to take in part of the neighbours' states, so its weight at the Fermi level can be too high.", "These states are calculated without spin–orbit coupling, which would split Ba 5p, Br 4p and I 5p."], "values": {"filled_shells": {"Ba 5p": {"electrons_per_atom": 5.9, "centre_eV": -14.97, "lower_mark_eV": -15.4, "upper_mark_eV": -14.6}, "P 3p": {"electrons_per_atom": 4.9, "centre_eV": -2.46, "lower_mark_eV": -3.1, "upper_mark_eV": -2.4}, "I 5p": {"electrons_per_atom": 5.7, "centre_eV": -5.57, "lower_mark_eV": -6.1, "upper_mark_eV": -5.2}, "Br 4p": {"electrons_per_atom": 5.7, "centre_eV": -6.43, "lower_mark_eV": -6.6, "upper_mark_eV": -6.0}}, "states_at_the_fermi_level_per_eV_per_atom": 0.5, "mean_states_per_eV_per_atom_in_ranges_from_the_fermi_level": {"−1.5 to 0 eV": 0.22, "−0.3 to 0 eV": 0.5, "0 to 0.3 eV": 0.53, "0 to 1.5 eV": 0.8}, "shares_at_the_fermi_level_percent": {"Ba 5d": 85, "I 5p": 2, "Br 4p": 1, "P 3p": 1, "the rest": 11}, "states_at_the_fermi_level_per_eV_per_atom_of_its_element": {"Ba 5d": 0.86, "P 3p": 0.059, "I 5p": 0.041, "Br 4p": 0.036}}, "structure": {"cell": {"a": 8.141, "b": 14.133, "c": 8.457, "beta": 108.78}, "sites": [["Ba", "4i", 0.2419, 0, 0.7768], ["Ba", "8j", 0.2308, 0.1588, 0.2168], ["P", "2a", 0, 0, 0], ["I", "2d", 0, 0.5, 0.5], ["I", "4h", 0, 0.1727, 0.5], ["Br", "4g", 0, 0.3343, 0]], "relaxed_in": "r²SCAN+rVV10", "starting_structure": "a calculated one from the Alexandria database"}, "ground_state": {"method": "r²SCAN+rVV10", "program": "our DFT code", "energy_above_hull_meV_per_atom": 29, "magnetic_order": "none"}, "notes_on_the_results": {"notes": ["Within 1.5 eV of the Fermi level the density of states, per eV and atom and averaged over about 0.1 eV, is highest (1.13) at the upper end of that range. Unaveraged, it is under 0.002, as in a gap or a very light band, from about −2.37 to −1.07 eV."]}, "run_times": {"this_property": ["Our DFT code, r²SCAN+rVV10 single point with density of states, 2 runs (12 atoms, 180 k-points, 800-point k-mesh for the density of states): 75 to 90 s each on 16 vCPUs (Intel Xeon).", "Of these, the runs added for the analysis of the shells (methods run: r²SCAN+rVV10) used 24 vCPU-minutes.", "Of these, the runs added for the analysis of the Fermi level (methods run: r²SCAN+rVV10) used 20 vCPU-minutes.", "A calculation may also rest on runs that weren't added for it."]}}